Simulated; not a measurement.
{"material": "Al0.75Sc0.25N with Zn on 8.33% of the cation sites and Ti on 8.33% of the cation sites, stress-free", "wanted": "its permittivity, stiffness and piezoelectric constants", "series": ["Wurtzites with 4 Zn on cation sites and 4 Ti on cation sites, in a cell of 48 formula units, stress-free: the host changes", "Al0.75Sc0.25N with 4 X on cation sites and 4 Ti on cation sites, in a cell of 48 formula units, stress-free: the element X changes", "Al0.75Sc0.25N with n Zn on cation sites and n Ti on cation sites, in a cell of 48 formula units, stress-free: the number n changes", "Al0.75Sc0.25N with 4 Zn on cation sites and 4 X on cation sites, in a cell of 48 formula units, stress-free: the element X changes"], "method": "Plane-wave PAW DFT in our DFT code, at 0 K, in a neutral periodic cell of 48 formula units, Al28Sc12Ti4Zn4N48, with a smooth cutoff centred at 570 eV (510 in HSE06). Structures were searched with the learned potential PET-MAD, and relaxed on the forces of r²SCAN+rVV10. The cations are in one fixed quasi-random arrangement. The cell's a and c are relaxed, and it keeps its hexagonal shape. Values in r²SCAN, PBEsol, LDA and HSE06 are each relaxed again in that functional, on its own lattice. Gaps are between the last filled and the first empty level on four k-points that include Γ, after a search for lower electronic states. Optical permittivities and Born charges are by perturbation theory, on k-points that our DFT code refines. The ions' harmonic response, the stiffness and the Berry phases are by finite differences on the k-point (¼, ¼, ¼), and in HSE06 on those four points.", "definitions": "Permittivities are relative and at fixed strain, stiffnesses are at fixed field, and piezoelectric constants are the proper ones. All are those of one domain, with no part from moving walls, hopping defects or a change of phase. Axis 3 is c, from a cation to the anion that it bonds along c, and the tensors are averaged about it. d33f = e33/C33 and e31f = e31 − e33·C13/C33 are a clamped film's, kt² = e33²/(e33² + ε₀·ε33·C33), and the sound speed is the longitudinal one at open circuit. The effective polar frequency is that at which one vibration with all the Born charges' strength would give the ions' part of the permittivity. The shifts are means along axis 3, for a field or a strain along it, and linearity is tested only there. Coordinations are Hoppe's effective ones.", "known_errors": ["Mean errors of r²SCAN+rVV10 against measurements at room temperature, with marks that were set beforehand: undoped wurtzites' stiffness, 5% on 15 values (mark 10%); undoped wurtzites' piezoelectric constants, 17% on 6 values (mark 20%); undoped wurtzites' static permittivity, 8% on 5 values (mark 15%); AlScN's stiffness, 5% on 14 values (mark 10%) and 8% on 6 changes with doping (mark 50%); AlScN's piezoelectric constants e, 10% on 11 values (mark 20%) and 22% on 2 changes with doping (mark 50%); AlScN's piezoelectric constants d, 13% on 7 values (mark 30%); d33 in wurtzite alloys other than AlScN, 57% on 4 values (mark 30%), which misses; their gain in d33, 37% on 6 changes with doping (mark 50%); AlN alloys' coupling, 36% on 7 values (mark 30%) and 65% on 2 changes with doping (mark 50%), which misses; AlN alloys' sound speed, 6% on 5 values (mark 7%) and 20% on 3 changes with doping (mark 50%); AlN alloys' static permittivity, 19% on 8 values (mark 20%); wurtzites' optical permittivity, 12% on 11 values (mark 10%) and 37% on 5 changes with doping (mark 50%), which misses.", "For AlN and its alloys alone, the sizes were off by these amounts: static permittivity −35 to +15% (9 values); constants e −13 to +24% (14 values); constants d −22 to +28% (9 values); coupling −4 to +94% (7 values); stiffness −16 to +14% (19 values); optical permittivity −6 to −3% (3 values).", "Most alloys' measured values are films' or resonators', and laboratories differ by up to about half, so that error may not all be the method's. Strained films, GaN's piezoelectric constants and hosts other than AlN, GaN and ZnO weren't checked against measurements.", "Against denser k-meshes, in three alloys, the semilocal permittivities, stiffnesses and e33 moved by 0.2% at most, and the shears' e by under 2%.", "In 8 polar cells VASP, along our DFT code's patterns of shifts, differed on average by 12.6% in the ions' part of ε33, 1.2% in e33 and 0.3% in C33.", "In 12 nitride alloys, the standard deviation between two or three quasi-random arrangements was 0 to 8% in e33, 1 to 12% in d33f and 0 to 5% in ε33."], "phases": {"wurtzite": {"static_permittivity_33": {"r²SCAN+rVV10": 14.07, "r²SCAN": 14.08, "PBEsol": 15.24, "LDA": 15.05, "HSE06": 13.87}, "static_permittivity_11": {"r²SCAN+rVV10": 10.07, "r²SCAN": 10.13, "PBEsol": 10.69, "LDA": 10.47, "HSE06": 9.85}, "optical_permittivity_33": {"r²SCAN+rVV10": 5.66, "r²SCAN": 5.63, "PBEsol": 6.24, "LDA": 6.2, "HSE06": 5.29}, "optical_permittivity_11": {"r²SCAN+rVV10": 5.3, "r²SCAN": 5.28, "PBEsol": 5.79, "LDA": 5.76, "HSE06": 4.99}, "e33_C_per_m2": {"r²SCAN+rVV10": 2.4, "r²SCAN": 2.3, "PBEsol": 2.59, "LDA": 2.77, "HSE06": 2.39}, "e31_C_per_m2": {"r²SCAN+rVV10": -0.66, "r²SCAN": -0.62, "PBEsol": -0.69, "LDA": -0.74, "HSE06": -0.63}, "e15_C_per_m2": {"r²SCAN+rVV10": -0.24, "r²SCAN": -0.22, "PBEsol": -0.24, "LDA": -0.26, "HSE06": -0.22}, "d33_pm_per_V": {"r²SCAN+rVV10": 19.7, "r²SCAN": 18.1, "PBEsol": 26.2, "LDA": 29.1, "HSE06": 19.3}, "d31_pm_per_V": {"r²SCAN+rVV10": -7.2, "r²SCAN": -6.6, "PBEsol": -9.5, "LDA": -10.5, "HSE06": -6.9}, "d15_pm_per_V": {"r²SCAN+rVV10": -2.5, "r²SCAN": -2.3, "PBEsol": -2.7, "LDA": -2.7, "HSE06": -2.3}, "d33f_pm_per_V": {"r²SCAN+rVV10": 11.0, "r²SCAN": 10.39, "PBEsol": 13.41, "LDA": 14.11, "HSE06": 10.96}, "e31f_C_per_m2": {"r²SCAN+rVV10": -2.12, "r²SCAN": -1.97, "PBEsol": -2.45, "LDA": -2.73, "HSE06": -2.07}, "thickness_coupling_kt2_percent": {"r²SCAN+rVV10": 17.5, "r²SCAN": 16.1, "PBEsol": 20.5, "LDA": 22.7, "HSE06": 17.6}, "C33_GPa": {"r²SCAN+rVV10": 219, "r²SCAN": 222, "PBEsol": 193, "LDA": 196, "HSE06": 218}, "C11_GPa": {"r²SCAN+rVV10": 307, "r²SCAN": 306, "PBEsol": 291, "LDA": 306, "HSE06": 309}, "C12_GPa": {"r²SCAN+rVV10": 149, "r²SCAN": 144, "PBEsol": 146, "LDA": 157, "HSE06": 146}, "C13_GPa": {"r²SCAN+rVV10": 133, "r²SCAN": 129, "PBEsol": 131, "LDA": 141, "HSE06": 131}, "C44_GPa": {"r²SCAN+rVV10": 96, "r²SCAN": 96, "PBEsol": 90, "LDA": 94, "HSE06": 98}, "sound_speed_along_c_km_per_s": {"r²SCAN+rVV10": 8.53, "r²SCAN": 8.53, "PBEsol": 8.17, "LDA": 8.23, "HSE06": 8.52}, "gap_eV": {"r²SCAN+rVV10": 1.96, "r²SCAN": 1.97, "PBEsol": 1.72, "LDA": 1.69, "HSE06": 2.97}, "lattice_constants_A": {"r²SCAN+rVV10": [3.256, 5.004], "r²SCAN": [3.259, 5.02], "PBEsol": [3.261, 4.985], "LDA": [3.237, 4.93], "HSE06": [3.258, 5.004]}, "what_explains_them_in_r²SCAN+rVV10": {"c_over_a": 1.537, "mean_u": 0.3936, "least_and_most_buckling_of_a_column_A": [0.32, 0.64], "volume_per_cation_site_A3": 22.97, "density_g_per_cm3": 3.645, "by_element": {"Al": {"coordination": 3.9, "bond_A": 1.899, "bader_charge_e": 2.49, "born_charge_11_33_e": [2.66, 2.8], "shift_against_N_pm_per_MV_per_cm": 0.29, "shift_against_N_pm_per_percent_of_strain": 1.09}, "Ti": {"coordination": 4.0, "bond_A": 1.924, "bader_charge_e": 2.04, "born_charge_11_33_e": [3.51, 3.95], "shift_against_N_pm_per_MV_per_cm": 0.3, "shift_against_N_pm_per_percent_of_strain": 1.45}, "Sc": {"coordination": 4.0, "bond_A": 2.079, "bader_charge_e": 1.89, "born_charge_11_33_e": [3.07, 3.35], "shift_against_N_pm_per_MV_per_cm": 0.5, "shift_against_N_pm_per_percent_of_strain": 2.27}, "Zn": {"coordination": 3.9, "bond_A": 2.047, "bader_charge_e": 1.09, "born_charge_11_33_e": [1.9, 2.03], "shift_against_N_pm_per_MV_per_cm": 0.35, "shift_against_N_pm_per_percent_of_strain": 1.14}, "N": {"coordination": 3.8, "bond_A": 1.94, "bader_charge_e": -2.19, "born_charge_11_33_e": [-2.77, -2.97]}}, "largest_shear_stress_that_the_held_shape_leaves_GPa": 0.3, "effective_polar_frequency_11_33_per_cm": [599, 481], "ions'_part_of_the_permittivity_33": {"linear": 8.41, "between fields of ±1 MV/cm": 8.4}, "with_the_ions_clamped": {"e33_C_per_m2": -0.62, "C33_GPa": 367}, "ions'_part_of_e33_C_per_m2": {"linear": 3.02, "between strains of ±0.5%": 3.03}}}}, "changes": {"from": "AlN with Sc on 25% of the cation sites, stress-free", "the wurtzite phase's static permittivity along c": {"r²SCAN+rVV10": 2.1, "r²SCAN": 2.1, "PBEsol": 2.44, "LDA": 2.47, "HSE06": 2.01, "methods_agree_on_the_sign": "yes"}, "the wurtzite phase's e33, in C/m²": {"r²SCAN+rVV10": 0.15, "r²SCAN": 0.13, "PBEsol": 0.23, "LDA": 0.28, "HSE06": 0.12, "methods_agree_on_the_sign": "yes"}, "the wurtzite phase's d33 with its plane clamped, in pm/V": {"r²SCAN+rVV10": 1.94, "r²SCAN": 1.73, "PBEsol": 2.86, "LDA": 3.27, "HSE06": 1.76, "methods_agree_on_the_sign": "yes"}, "the wurtzite phase's thickness coupling kt², in %": {"r²SCAN+rVV10": 1.4, "r²SCAN": 1.1, "PBEsol": 2.5, "LDA": 3.2, "HSE06": 1.0, "methods_agree_on_the_sign": "yes"}, "the wurtzite phase's C33, in GPa": {"r²SCAN+rVV10": -29, "r²SCAN": -29, "PBEsol": -31, "LDA": -34, "HSE06": -28, "methods_agree_on_the_sign": "yes"}}, "r²SCAN+rVV10_structure_of_the_wurtzite_phase": {"cell_A": [[9.768, 0.0, 0.0], [0.0, 11.279, 0.0], [0.0, 0.0, 10.007]], "fractional_positions": {"Al": "0.0007 0.0020 0.0028; 0.1622 0.2479 0.0059; 0.9968 0.1616 0.2484; 0.1611 0.4117 0.2453; 0.9923 0.9966 0.5014; 0.9928 0.1614 0.7550; 0.9990 0.5002 0.0007; 0.1569 0.9207 0.2591; 0.9937 0.5021 0.5005; 0.1556 0.7532 0.5066; 0.9927 0.6703 0.7489; 0.1594 0.9206 0.7487; 0.3332 0.1718 0.2589; 0.5031 0.4096 0.2597; 0.5127 0.2496 0.5004; 0.3348 0.4980 0.0119; 0.5000 0.7503 0.0000; 0.5095 0.9205 0.2565; 0.5088 0.7512 0.5030; 0.5037 0.9171 0.7504; 0.8388 0.2446 0.0019; 0.6692 0.1613 0.2573; 0.8305 0.2480 0.5011; 0.6735 0.1612 0.7506; 0.8384 0.7519 0.9995; 0.8362 0.9200 0.2524; 0.6734 0.5000 0.4988; 0.8391 0.9188 0.7520", "Ti": "0.1548 0.2504 0.4933; 0.1602 0.4154 0.7541; 0.8374 0.4116 0.7507; 0.6761 0.6737 0.7498", "Sc": "0.1551 0.7516 0.9937; 0.3286 0.9986 0.0095; 0.5035 0.2535 0.0027; 0.3364 0.9923 0.4823; 0.3318 0.1616 0.7386; 0.5026 0.4159 0.7422; 0.3314 0.6763 0.2467; 0.3278 0.5000 0.4803; 0.3314 0.6722 0.7417; 0.6726 0.9951 0.9875; 0.8351 0.4130 0.2459; 0.6718 0.6712 0.2473", "Zn": "0.0006 0.6708 0.2559; 0.6744 0.9985 0.5058; 0.6640 0.5032 0.9996; 0.8358 0.7527 0.4948", "N": "0.0019 0.0040 0.1923; 0.1639 0.2462 0.1995; 0.9933 0.1634 0.4414; 0.1441 0.4099 0.4382; 0.9981 0.0046 0.6917; 0.1449 0.2532 0.6881; 0.0016 0.1670 0.9444; 0.1673 0.4153 0.9477; 0.0119 0.4962 0.1844; 0.1658 0.7682 0.1944; 0.0100 0.6579 0.4581; 0.1487 0.9123 0.4473; 0.0001 0.5027 0.6959; 0.1494 0.7580 0.7025; 0.9830 0.6540 0.9355; 0.1551 0.9271 0.9355; 0.3323 0.0056 0.2279; 0.5004 0.2460 0.2127; 0.3330 0.1845 0.4558; 0.5136 0.4126 0.4554; 0.3330 0.9843 0.6956; 0.5157 0.2399 0.6913; 0.3213 0.1734 0.9457; 0.4881 0.4241 0.9433; 0.3326 0.4846 0.2105; 0.5011 0.7665 0.1861; 0.3318 0.6827 0.4665; 0.5114 0.9048 0.4416; 0.3151 0.4923 0.6899; 0.5149 0.7567 0.6940; 0.3401 0.6585 0.9571; 0.4930 0.9061 0.9372; 0.6678 0.0026 0.1981; 0.8340 0.2349 0.1904; 0.6712 0.1747 0.4442; 0.8356 0.4141 0.4595; 0.6710 0.9979 0.7184; 0.8354 0.2446 0.6930; 0.6812 0.1742 0.9371; 0.8468 0.4065 0.9401; 0.6548 0.4924 0.2000; 0.8397 0.7643 0.1846; 0.6586 0.6583 0.4548; 0.8416 0.9212 0.4377; 0.6838 0.5043 0.6936; 0.8355 0.7566 0.7046; 0.6684 0.6797 0.9423; 0.8539 0.9113 0.9398"}}, "run_times": ["one phase's search with PET-MAD, and its r²SCAN+rVV10 relaxations in our DFT code, 2 runs (96 atoms): 94 to 155 s each on 8 vCPUs (AMD EPYC).", "r²SCAN+rVV10 relaxations and responses to fields and strains, for 1 phase, in our DFT code (96 atoms): 2,843 s on 16 vCPUs (Intel Xeon).", "the phases relaxed again in r²SCAN, in our DFT code, with steps from PET-MAD (96 atoms): 74 s on 8 vCPUs (Intel Xeon).", "r²SCAN relaxations and responses to fields and strains, for 1 phase, in our DFT code (96 atoms): 931 s on 16 vCPUs (Intel Xeon).", "the phases relaxed again in PBEsol, in our DFT code, with steps from PET-MAD (96 atoms): 39 s on 8 vCPUs (AMD EPYC).", "PBEsol relaxations and responses to fields and strains, for 1 phase, in our DFT code (96 atoms): 1,043 s on 16 vCPUs (Intel Xeon).", "the phases relaxed again in LDA, in our DFT code, with steps from PET-MAD (96 atoms): 34 s on 8 vCPUs (AMD EPYC).", "LDA relaxations and responses to fields and strains, for 1 phase, in our DFT code (96 atoms): 631 s on 16 vCPUs (Intel Xeon).", "HSE06 relaxations and responses to fields and strains, for 1 phase, in our DFT code (96 atoms): 7,251 s on 16 vCPUs (Intel Xeon)."]}